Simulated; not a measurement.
{"formula": "MoS2", "space_group": "P6_3/mmc", "property": "point defect", "of": {"defect": "Si on Mo's site"}, "method": {"name": "HSE06 supercell at one k-point, with the atoms relaxed from where r²SCAN+rVV10 left them after a search in PBEsol, and corrected for its size, with r²SCAN+rVV10's changes of energy in a larger supercell of 114 atoms", "program": "VASP 6.6.1, with our DFT code for the band gap and the permittivities, and pydefect 0.10.1 for the correction", "known_error": "This sort of defect wasn't checked systematically, but donors' levels deeper than 0.1 eV were 0.3 eV from measured ones on average, and anion vacancies' 0.5 eV; those tests had no larger supercell and no relaxation in the hybrid. This method failed a later check on impurities of many sorts, though it would have passed without the cases in Ge. It missed 11 of 52 measured levels, and we allowed at most a fifth. With each missed one put at a band edge, it was off by 17% of the gap on average, and a guess of mid-gap by 24%. That leaves out 54 more, which it hadn't settled or hadn't been run for. Of the 33 in hosts other than Ge it missed 2, and was off by 9%, against that guess's 24%."}, "notes": ["Charges from +2 to −2 were calculated, in a supercell of 54 atoms whose images lie 9.5 Å apart. There, at one mean-value k-point, away from Γ, VASP relaxed 25 defect structures with PBEsol, and then, with r²SCAN+rVV10, the best at each charge that the defect held. A relaxation stops, often at its first step in the second functional, once it is predicted to gain under 4 meV more in the first or 8 meV in the second, and that gain is counted. One that runs out of steps may have up to 50 meV left. The size correction (after Kumagai and Oba) uses a static permittivity of 5.8 to 14.8 by axis.", "Each charge's spin was chosen at a k-point that splits degenerate levels, and in PBEsol unless another came close there, so a higher one may be the true one. An electron that might trap itself beside it wasn't sought. Only the nearest neighbours are listed, so longer bonds may be left out."], "caution": "Some of these results are doubtful; see the notes after them.", "structure": {"cell": {"a": 3.173, "c": 12.435}, "sites": [["Mo", "2c", "1/3", "2/3", 0.25], ["S", "4f", "1/3", "2/3", 0.6249]], "relaxed_in": "r²SCAN+rVV10", "starting_structure": "a measured one from the Crystallography Open Database"}, "values": {"host_band_gap_eV": 1.45, "stable_charges": [0, -1, -2], "transition_levels": [{"charges": "0/-1", "above_valence_band_eV": 0.33, "below_conduction_band_eV": 1.12}, {"charges": "-1/-2", "above_valence_band_eV": 0.84, "below_conduction_band_eV": 0.61}], "capture_of_a_carrier": {"charge_before": -2, "captures": "hole", "zero_phonon_line_eV": 0.84, "relaxation_energy_eV": 0.06, "mean_phonon_energy_meV": null, "huang_rhys_factor": null, "classical_barrier_to_nonradiative_capture_eV": null, "emission_peak_if_radiative_eV": 0.78, "emission_width_at_300_K_eV": 0.13}}, "ground_state": {"method": "r²SCAN+rVV10", "program": "our DFT code", "energy_above_hull_meV_per_atom": 0, "magnetic_order": "none"}, "notes_on_the_results": {"notes": ["VASP then relaxed the perfect cell and five of the defect's structures in HSE06, on the same lattice but without dispersion forces. The perfect cell's atoms moved by up to 0.02 Å, which gained 0.19 eV, and the defect's structures were given the same moves beforehand. The valence-band top is the perfect cell's highest level, moved by r²SCAN's step from its k-point to the true top. The gap of 1.45 eV is HSE06's by our DFT code on r²SCAN's structure, less the 0.02 eV by which relaxing narrowed it at the cell's k-point.", "With r²SCAN+rVV10, VASP also relaxed the states that are stable or nearly so in a larger supercell, of 114 atoms whose images lie 13.8 Å apart, and corrected them likewise. That changed their energies by +0.02 eV at +1, +0.02 eV at 0, +0.01 eV at −1 and −0.17 eV at −2. HSE06 wasn't run in that cell, and its energies at those charges are given the same changes. A still larger cell might move a level by up to as much again, either way.", "As the Fermi level rises through the gap, the defect's charge goes from 0 to −1, then −2. (0/−1) lies 0.33 eV above the valence-band top and 1.12 eV below the conduction-band bottom. (−1/−2) lies 0.84 eV above the valence-band top and 0.61 eV below the conduction-band bottom. No positive state was found to be stable in the gap (though the crossing (+2/0) lies only 0.30 eV inside the valence band).", "Counting from the valence-band top, the study from r²SCAN+rVV10's energies, in HSE06's gap of 1.47 eV on r²SCAN's structure, has (0/−1) at 0.44 eV; (−1/−2) at 0.81 eV.", "At a charge of 0, with two unpaired electrons and 84% of the atoms' spin on four Mo, it has 5 S at 2.20 to 2.28 Å, where Mo had 6 S at 2.39 Å (of which 1 S is now 3.16 Å away), and lies 0.5 Å off the site. At a charge of −1, with one unpaired electron and 73% of the atoms' spin on two Mo, it has 6 S at 2.28 to 2.32 Å, where Mo had 6 S at 2.39 Å. At a charge of −2, it has 6 S at 2.30 Å, where Mo had 6 S at 2.39 Å.", "At a charge of +2 it can rearrange, but the best such structure that was found misses being stable by 0.60 eV where it comes nearest: it has 5 S at 2.18 to 2.31 Å, where Mo had 6 S at 2.39 Å (of which 1 S is now 3.25 Å away), and lies 0.5 Å off the site.", "In HSE06 some of the charge is in a band at a charge of +1, so that state is left out.", "The defect's own relaxation in HSE06 gained 0.01 eV at +2, 0.01 eV at 0, 0.02 eV at −1 and 0.01 eV at −2.", "At a charge of −2 the defect can capture a hole from the valence-band top, which frees 0.84 eV. The atoms then move, by 1.1 amu^½ Å in mass-weighted distance, and give 0.06 eV to phonons, so the emission peaks at 0.78 eV. They relax too little within the cell for the phonons' energy to be told from noise, but by a classical estimate the band is 0.13 eV wide at half its height at 300 K. As it came, that energy is 26 meV, for a Huang–Rhys factor of 2.2, which is only for information. The two states' parabolas cross 2.7 eV up, which is the classical barrier to capture without light. Any error in HSE06's gap passes into these energies. With so little relaxation the barrier can't be told from noise either. In our one test, HSE06 put the emission of C in GaN 0.6 eV too low.", "In r²SCAN another spin lay about as low at a charge of 0. The hybrid wasn't run with that spin, so such a charge may be more stable than it seems here.", "The functionals r²SCAN+rVV10 and HSE06 agree that this defect can turn negative (an acceptor level), and that it is stable at a charge of 0, −1 and −2. A level counts here however deep it is, and needn't dope the crystal. Of the levels that can be compared, (0/−1) differs most: r²SCAN+rVV10 and HSE06 put it 29% and 23% of the way up their gaps, and differ by 6% of the gap. These results aren't independent: the hybrid starts from r²SCAN+rVV10's structures and spins and tries no other charge, and r²SCAN+rVV10 takes HSE06's band edges. The defect wasn't calculated in DD-RSH-CAM.", "Across a series of dopants on Mo's site in this crystal, r²SCAN+rVV10, HSE06 and DD-RSH-CAM agree on the trend of the levels that all three give as values. Among 20 dopants, 224 pairs of those levels have the same charges and lie at least 5% of the gap apart in some functional, and all three put 224 of these pairs in the same order. That leaves out any level that one of them doesn't settle, on which they may agree less. On whether a dopant can turn positive, negative, both or neither anywhere in the gap, they agree for 19 of the 20 whose stable charges all three give.", "The remaining notes are on the crystal's structure and ground state.", "At its size, the gap in r²SCAN+rVV10 is typically 20 to 40% too narrow, by our tests, and can be under half the real one."]}, "run_times": {"this_property": ["Our DFT code, r²SCAN single point, 2 runs (6 atoms): 4 s (98 k-points) and 9 s (432 k-points) on 4 vCPUs (Intel Xeon).", "Our DFT code, r²SCAN single point with band energies, 4 runs (6 atoms): from 7 s (98 k-points, bands at 8 k-points) to 11 s (98 k-points, bands at 79 k-points) on 4 vCPUs (Intel Xeon), summing to 34 s.", "Our DFT code, HSE06 single point with band energies (6 atoms, 243 k-points, bands at 4 k-points): 47 s on 16 vCPUs (Intel Xeon).", "Our DFT code, r²SCAN DFPT Γ-point phonons, permittivity and Born charges with their ground state (6 atoms, 243 k-points, further k-points of its own for the field's response): 12 s on 16 vCPUs (Intel Xeon).", "pydefect, finite-size charge corrections, 35 runs: 2 to 3 s each on 4 vCPUs (AMD EPYC), summing to 87 s.", "Its runs, timed or not, include those on the perfect crystal, and the semilocal search for the defect's structures."]}}